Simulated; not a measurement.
{"formula": "Y2CS", "space_group": "R3m", "property": "refractive index and optical absorption", "method": {"name": "r²SCAN by independent particles, moved to HSE06's gap, without excitons, local fields, phonons or spin–orbit coupling", "program": "dft", "known_error": "In our tests on 54 crystals with direct gaps over 1.2 eV, it missed the refractive index measured below the gap by 3% on average, while Abbe numbers were about a quarter too high, and absorption near the edge was often only half the measured."}, "notes": ["The onsets share the error of HSE06's gap. In our tests on 150 semiconductors to which it gave 1 to 4 eV, HSE06 missed the measured gap by 0.3 eV on average, and was up to about 1 eV too narrow in ionic ones.", "Coordinates of k are in the reciprocal axes of the conventional cell."], "values": {"refractive_index_at_long_wavelengths": 3.23, "electronic_permittivity": 10.4, "refractive_index_at_589_nm": 3.22, "refractive_index_at_589_nm_by_polarisation": {"across c": 3.06, "along c": 3.55}, "birefringence_at_long_wavelengths": 0.094, "birefringence_at_589_nm": 0.487, "abbe_number": null, "onset_of_direct_absorption_at_1_per_μm_eV": 1.07, "onset_above_band_gap_eV": 0.0, "onset_of_direct_absorption_at_10_per_μm_eV": 1.41, "direct_absorption_at_589_nm_per_μm": 22, "efficiency_of_an_ideal_solar_cell_0.5_μm_thick_by_direct_absorption_percent": 32.0}, "structure": {"cell": {"a": 3.681, "c": 19.599}, "sites": [["Y", "3a", 0, 0, 0], ["Y", "3a", 0, 0, 0.1951], ["C", "3a", 0, 0, 0.5966], ["S", "3a", 0, 0, 0.7657]], "relaxed_in": "r²SCAN", "starting_structure": "a calculated one from the Alexandria database"}, "ground_state": {"method": "r²SCAN", "program": "dft", "energy_above_hull_meV_per_atom": 90, "magnetic_order": "none"}, "notes_on_the_results": {"notes": ["Every transition is moved up by 0.40 eV, which makes the least direct gap 1.07 eV, as in HSE06. That is also its band gap.", "The transition across r²SCAN's least direct gap, at the zone-boundary point k = (0, 0.5, 1), is allowed: its Kane energy 2|p|²/m is 1.14 eV, as a mean over polarisations (1.7 across c and 0.00 along c).", "Some polarisation reaches 1 per μm at 1.07 eV, and at 1.35 eV all of them do, a spread of 0.29 eV. By axis, it is first reached at 1.07 eV across c and 1.35 eV along c.", "Up to 8 eV, the mean ε₂, smoothed by 0.1 eV, has peaks of 7.0 at 2.6 eV, 7.7 at 4.3 eV and 8.1 at 6.1 eV.", "Light of 589 nm lies above the direct gap, so the index there is the real part of a complex one, which we haven't tested and which can change fast with the wavelength. The mean index doesn't rise from 656 nm to 486, where it is 3.32 and 3.07, so it has no Abbe number.", "Sunlight (AM1.5G) offers 44.9 mA/cm² above the band gap of 1.07 eV, of which a film 500 nm thick on a mirror, with no reflection at its front, absorbs 44.8. With only the radiative loss of a perfect absorber with that gap, a film's efficiency would be 32.0%.", "The remaining notes are on the crystal's structure and ground state.", "The crystal lies 90 meV per atom above another structure of this formula, one from Alexandria in space group R-3m.", "At its size, the gap in r²SCAN is typically 20 to 40% too narrow, by our tests, and can be under half the real one."]}, "run_times": {"this_property": ["HSE06 single point with band energies (4 atoms, 256 k-points, bands at 1 k-point): 24 s on 16 vCPUs (Intel Xeon).", "r²SCAN single point with independent-particle optics (4 atoms, 500 k-points, 42 bands, k·p interpolation between the k-points): 41 s on 4 vCPUs (Intel Xeon).", "r²SCAN single point with independent-particle optics (4 atoms, 500 k-points, 1 k-point for the optics, 17 empty bands): 16 s on 4 vCPUs (Intel Xeon).", "Together these used 10 vCPU-minutes."]}}